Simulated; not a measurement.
{"formula": "Cu2V2O7", "space_group": "C2/c", "property": "core-level binding energy in X-ray photoemission", "of": {"line": "O 1s"}, "method": {"name": "HSE06 without the valence electrons' spin–orbit coupling, with a core electron taken out of one atom in a supercell of 88 atoms, and the valence electrons relaxed (ΔSCF)", "program": "dft", "known_error": "In our tests without moments, this calculation in HSE06 missed 25 measured lines of B to Ti by 0.45 eV on average, mostly on the low side."}, "notes": ["The spins were started in the crystal's antiferromagnetic order.", "Counted from the valence band's top, an energy tells as much of that top as of the atom's charge, and a spectrum that is counted from the Fermi level would lie higher.", "The sites of O are numbered as the structure lists them, and a value without a site is the mean over its atoms.", "The energies are the calculation's own, with no measured line to set their scale. In the supercell, the DFT code's search for a lower state of the electrons was off. Satellites, vibrations and surfaces are left out.", "The remaining notes are on the crystal's structure and ground state.", "r²SCAN can choose the wrong magnetic order, or give one to a crystal that really has none."], "caution": "The crystal's structure or ground state is in some doubt; see the notes after the results.", "structure": {"cell": {"a": 7.75, "b": 7.95, "c": 10.088, "beta": 109.86}, "sites": [["Cu", "8f", 0.1889, 0.0714, 0.4855], ["V", "8f", 0.221, 0.2797, 0.7861], ["O", "4e", 0, 0.6304, 0.25], ["O", "8f", 0.1237, 0.0903, 0.1023], ["O", "8f", 0.2256, 0.0951, 0.8628], ["O", "8f", 0.2395, 0.2511, 0.3731]], "relaxed_in": "r²SCAN", "starting_structure": "a measured one from the Crystallography Open Database"}, "values": {"binding_energy_from_the_valence_band_top_eV": 526.82, "binding_energy_from_the_valence_band_top_by_site_eV": {"O1": 527.15, "O2": 526.67, "O3": 526.77, "O4": 526.86}, "counted_from": "the valence band's top"}, "ground_state": {"method": "r²SCAN", "program": "dft", "energy_above_hull_meV_per_atom": 0, "magnetic_order": "antiferromagnetic"}, "notes_on_the_results": {"notes": ["The same calculation in plain r²SCAN gives a mean of 528.62 eV. Part of that difference is the core's own, and alike in all of the element's crystals.", "The hole leaves the supercell charged. The DFT code adds 0.40 eV for its periodic images, with the electrons' permittivity of 4.1 to 5.5 that it gives in PBEsol+U.", "The remaining notes are on the crystal's structure and ground state.", "Without a U, the gap in r²SCAN of a compound with moments on an open d shell can be several times too narrow."]}, "run_times": {"this_property": ["HSE06 single point (22 atoms, 36 k-points, spin-polarised): 92 s on 16 vCPUs (AMD EPYC).", "PBEsol+U DFPT permittivity and Born charges with their ground state (22 atoms, 72 k-points, further k-points of its own for the field's response, spin-polarised): 88 s on 16 vCPUs (AMD EPYC).", "pydefect, image-charge correction: 2 s on 4 vCPUs (AMD EPYC).", "HSE06 ΔSCF core-level binding energy from a ground state and a core-hole run, 4 runs (88 atoms, 9 k-points, spin-polarised): 65 min to 1.9 h each on 32 vCPUs, summing to 6.3 h.", "r²SCAN single point (22 atoms, 36 k-points, spin-polarised): 36 s on 4 vCPUs (AMD EPYC).", "r²SCAN ΔSCF core-level binding energy from a ground state and a core-hole run, 4 runs (88 atoms, 9 k-points, spin-polarised): 6.7 to 7.7 min each on 16 vCPUs (AMD EPYC), summing to 28 min.", "Together these used 210 vCPU-hours."]}}